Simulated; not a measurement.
{"step": "Al(EtCp)Cl2* → AlCl2* + (EtCp)*", "abbreviations": {"EtCp": "ethylcyclopentadienyl, C7H9"}, "face": "RuAl(110)", "about": "Part of a network of reactions for the thermal atomic layer deposition of RuAl on itself. The slab was cut from the crystal at rev-vdW-DF2's lattice (a = 2.993 Å), and is 6.3 Å thick, with its lowest 50% of atoms held and Al and Ru outermost. In rev-vdW-DF2 its surface energy is 42% above that of the lowest face that was tried, (100), at chemical potentials midway between those of the film's equilibria with its two neighbouring solids. In rev-vdW-DF2's tests of this slab with Cl, CO and an adatom, a finer k-mesh than the energies' moved an energy of adsorption by up to 0.007 eV (0.4%), a wider cell (where the site was the same) by 0.01 eV (0.6%), and more held layers by 0.05 eV (2.7%), where the percentages are of those energies' mean size. The clean slab has no moment in rev-vdW-DF2, but r²SCAN+rVV10 has a magnetic state that is 1 meV an atom lower, which isn't used.", "method": "Plane-wave PAW DFT in our DFT code. rev-vdW-DF2 made the structures and vibrations, from starts that learned potentials proposed, and r²SCAN+rVV10, optB88-vdW and RPBE are single points on those structures. optB88-vdW is close kin to rev-vdW-DF2, so their agreement shows little, and RPBE has no dispersion, so it binds large fragments too weakly. A star marks what is adsorbed. Each fragment is alone in its cell on a clean face, where a film that grows is crowded and rough. Energies are electronic, with no zero-point energy unless they say so. The slab is Al56Ru56, with its lowest 56 atoms held, in a cell of 1.77 nm² by 25 Å, with a dipole correction. Its k-mesh is 2×2 shifted for structures and 3×3 shifted for energies, which are extrapolated from a Gaussian smearing of 0.2 eV. Each energy had a search for lower electronic states. rev-vdW-DF2's also tested for a magnet, and the other methods have spin only where it found one. Wavenumbers are with the slab held still, so by the reduced mass the stretch of a bond to one of its atoms is too low, by up to about half where that atom is much the lighter. Reactants and products are each at their lowest found, and apart, from runs that aren't among those timed here. Free molecules and solids were relaxed in rev-vdW-DF2 too, in cells and meshes of their own, and each method has one cutoff for them and the slab. Atoms count as bonded within 1.22 times the sum of their covalent radii plus 0.1 Å, and hollows of different stacking aren't told apart.", "search": "The learned potential PET-MAD began 32 scans, and refined the lowest, which it also tried at 24 other places. Another learned potential climbed from 32 copies of the lowest tops. DFT tried 3 of the lowest paths, and a lower one may exist. Moves between sites and conformers are taken to be faster than the step. One calculator jumped between all these structures, which is the likely cause of any warning on its trajectory's energy.", "known_errors": ["Against 15 barriers of small molecules on Ru, Rh, Ir and NiAl, derived from measurements (three are those of functionals that match molecular beams, one of them RPBE), the mean absolute error was 0.41 eV (46% of the mean size) in rev-vdW-DF2, 0.50 (55%) in r²SCAN+rVV10, 0.35 (39%) in optB88-vdW and 0.16 (18%) in RPBE. On average rev-vdW-DF2 put the 7 from the gas 0.56 eV (77%) too low, the 5 splittings on the surface 0.29 eV (31%) too low and the 3 recombinations 0.28 eV (22%) too high. In rev-vdW-DF2, 29 differences between them of over 0.2 eV (0.87 on average) were 58% off, and 86% had the right sign. So rev-vdW-DF2 missed our pass mark (0.2 eV and 25%, with differences under 50% off and 85% right in sign). RPBE met it. Trends between faces are barely tested. No measured case had a halogen, a precursor or a large ligand, or was on Mo or a silicide.", "In all 26 whole reactions that were checked against tabulated enthalpies (of metal halides, carbonyls and RuO₄), all four methods put the way from the gaseous precursor to the film too far uphill, by a mean 1.6 to 1.9 eV a molecule (47% to 57% of the mean size). Their spread doesn't show this error, and how it's shared among the steps is unknown.", "A random 162 steps were searched again on PET-MAD alone, about three times as hard and from another seed. In rev-vdW-DF2 its top was over 0.1 eV lower (about 14% of a typical barrier) in 24, and that much higher in 11. Only 10 of the lower ones were converged saddles that lead to the products, and those were at most 0.5 eV lower.", "As a test of the program alone, VASP made r²SCAN+rVV10 single points on the same structures for 1099 steps of smaller fragments without spin. Its barriers differed from our DFT code's by a mean 0.004 eV (0.6% of their mean size), and by at most 0.03."], "outcome": "The top is a saddle that was converged on DFT's forces, with a negative curvature along its mode. DFT relaxations from its two sides gave the structures before and after it. Those could stop at 0.05 eV/Å, so either may be a shelf and no true minimum.", "top_above_the_reactants_eV": {"rev-vdW-DF2": 0.38, "r²SCAN+rVV10": 0.43, "optB88-vdW": 0.4, "RPBE": 0.27, "range": "0.16 eV, 43% of their mean size (0.05 eV without RPBE)"}, "top_above_the_free_molecule_eV": {"rev-vdW-DF2": -3.07, "r²SCAN+rVV10": -3.27, "optB88-vdW": -2.91, "RPBE": -0.86, "range": "2.41 eV, 95% of their mean size (0.36 eV without RPBE)", "signs": "agree"}, "reaction_energy_eV": {"rev-vdW-DF2": 0.04, "r²SCAN+rVV10": -0.03, "optB88-vdW": 0.1, "RPBE": -0.28, "range": "0.38 eV, 338% of their mean size (0.13 eV without RPBE)", "signs": "differ, but only by RPBE's"}, "rates": {"about": "By transition-state theory, at kT/h over the highest in free energy of the top and the two sides, with no tunnelling, diffusion or count of equivalent paths. Where two fragments meet, a constant is per site, and is to be multiplied by both coverages. The adsorbate's atoms vibrate harmonically on a rigid slab, with imaginary modes and those under 50 cm⁻¹ raised to that, which understates the entropy of what is loosely bound.", "°C": [200, 300, 400], "forward": {"rev-vdW-DF2_zero_point_change_to_the_top_eV": -0.04, "rev-vdW-DF2_prefactor_over_the_top_at_300_°C_per_s": "2.6e+13", "log10_rate_constant_per_s": {"rev-vdW-DF2": [9.7, 10.4, 10.9], "r²SCAN+rVV10": [9.2, 10.0, 10.6], "optB88-vdW": [9.5, 10.2, 10.7], "RPBE": [10.8, 11.3, 11.7], "range": [1.6, 1.3, 1.1], "range_without_RPBE": [0.5, 0.4, 0.3]}}, "backward": {"rev-vdW-DF2_zero_point_change_to_the_top_eV": -0.03, "rev-vdW-DF2_prefactor_over_the_top_at_300_°C_per_s": "2.6e+12", "log10_rate_constant_per_s": {"rev-vdW-DF2": [9.1, 9.7, 10.2], "r²SCAN+rVV10": [7.9, 8.7, 9.3], "optB88-vdW": [9.5, 10.0, 10.4], "RPBE": [6.8, 7.8, 8.5], "range": [2.7, 2.2, 1.9], "range_without_RPBE": [1.6, 1.3, 1.1]}}, "from_the_gas": {"about": "Of an ideal gas that is trapped at every collision, and then either leaves or takes this step, on 15 sites a nm².", "collisions_per_site_and_s_at_10_Pa": [5800.0, 5300.0, 4900.0], "log10_chance_per_collision": {"rev-vdW-DF2": [0.0, 0.0, 0.0], "r²SCAN+rVV10": [0.0, 0.0, 0.0], "optB88-vdW": [0.0, 0.0, 0.0], "RPBE": [0.0, 0.0, 0.0], "range": [0.0, 0.0, 0.0], "range_without_RPBE": [0.0, 0.0, 0.0]}}}, "in_rev-vdW-DF2": {"apart": {"Al(EtCp)Cl2*": "Al to 1 Al and 2 Ru; C to 1 Ru (×4); Cl to 1 Ru (×2)", "AlCl2*": "Al to 2 Al and 2 Ru; Cl to 1 Ru", "(EtCp)*": "C to 1 Ru (×3); C to 1 Al and 1 Ru (×2)"}, "along_the_path": {"before": {"eV_against_the_top_on_the_structures_mesh": -0.37, "parting_Al1–C16_Å": 2.02, "bonded": "Al to 1 Al and 2 Ru; C to 1 Ru (×4); Cl to 1 Ru (×2)"}, "top": {"eV_against_the_top_on_the_structures_mesh": 0.0, "parting_Al1–C16_Å": 2.74, "bonded": "Al to 2 Al and 2 Ru; C to 1 Ru (×4); C to 1 Al; Cl to 1 Ru"}, "after": {"eV_against_the_top_on_the_structures_mesh": -0.46, "parting_Al1–C16_Å": 3.61, "bonded": "Al to 1 Al and 2 Ru; C to 1 Ru (×2); C to 1 Al and 1 Ru (×3); Cl to 1 Ru"}}, "at_the_top": {"bonds_to_the_slab_Å": {"Al1–Ru(s)": [2.42, 2.69], "Al1–Al(s)": [2.79, 3.0], "C9–Ru(s)": [2.25], "C10–Ru(s)": [2.27], "C12–Ru(s)": [2.27], "C14–Ru(s)": [2.24], "C16–Al(s)": [2.31], "Cl19–Ru(s)": [2.51]}, "own_bonds_Å": {"C2–C6": 1.52, "C6–C9": 1.52, "C9–C10": 1.44, "C10–C12": 1.5, "C12–C14": 1.44, "C9–C16": 1.48, "C14–C16": 1.48, "Al1–Cl18": 2.14, "Al1–Cl19": 2.27}, "bader_charge_e": -0.35, "bader_charges_e": {"Al1": 1.95, "C2": 0.03, "C6": 0.06, "C9": -0.09, "C10": -0.2, "C12": -0.19, "C14": -0.12, "C16": -0.42, "Cl18": -0.8, "Cl19": -0.7}, "work_function_eV": {"clean": 4.91, "with_it": 4.78}, "d_band_centre_of_the_bonded_atoms_when_clean_eV": -0.83, "largest_move_of_a_slab_atom_Å": 0.17, "wavenumbers_cm-1": "154i 38 62 73 82 88 112 123 138 181 189 203 220 235 300 314 324 360 410 487 502 547 623 712 734 752 766 804 865 912 937 946 970 993 1028 1038 1095 1175 1208 1240 1264 1304 1311 1330 1357 1370 1417 1423 2638 2881 2922 2924 2974 3022 3056 3072 3100", "structure_Å": "Al1 0.00 0.00 2.00; C2 -5.24 1.45 3.03; H3 -5.69 0.83 3.81; H4 -5.61 1.01 2.06; H5 -5.66 2.47 3.11; C6 -3.73 1.42 3.11; H7 -3.36 0.40 2.92; H8 -3.44 1.63 4.16; C9 -2.94 2.40 2.25; C10 -3.27 3.79 2.08; H11 -4.19 4.22 2.48; C12 -2.00 4.59 2.08; H13 -1.97 5.58 2.53; C14 -0.91 3.67 2.19; H15 0.04 3.91 2.67; C16 -1.46 2.30 2.28; H17 -1.06 1.68 3.10; Cl18 -0.57 -0.88 3.87; Cl19 1.77 1.30 2.58; Al(s) -0.92 1.81 0.08; Al(s) 1.51 -1.61 -0.03; Ru(s) 1.62 0.99 0.09; Ru(s) -0.96 -0.82 -0.06; Ru(s) -3.40 2.73 0.07; Ru(s) -0.92 4.47 0.10"}}, "notes": ["Whatever has over nine atoms other than H is in a wider cell than the rest. Each energy is taken against its own cell's clean slab.", "No barrier was sought between the gas and its adsorbed state."], "doubts": ["Some of these results are doubtful; see the notes after them."], "notes_on_the_results": {"doubts": ["Al(EtCp)Cl2* has a ring that lies on the slab, and holds its Al by only one carbon, so it's well on the way to splitting."]}, "run_times": ["a search for a fragment's poses with the learned potential PET-MAD (131 atoms): 1,632 s on 16 vCPUs (AMD EPYC).", "a search for a step's saddles with the learned potential PET-MAD (131 atoms): 1,093 s on 16 vCPUs (AMD EPYC).", "rev-vdW-DF2 search for a saddle and its ends in our DFT code, with the learned potential PET-MAD choosing the steps (131 atoms): 1,350 s on 16 vCPUs (AMD EPYC).", "rev-vdW-DF2 relaxation of a slab in our DFT code (112 atoms): 59 s on 16 vCPUs (Intel Xeon).", "rev-vdW-DF2 single point on a slab in our DFT code, with a search for lower electronic states, 3 runs (112 to 131 atoms): 43 to 1,091 s each on 16 vCPUs (AMD EPYC, Intel Xeon).", "r²SCAN+rVV10 single point on a slab in our DFT code, with a search for lower electronic states, 2 runs (112 to 131 atoms): 177 to 729 s each on 16 vCPUs (AMD EPYC, Intel Xeon).", "optB88-vdW single point on a slab in our DFT code, with a search for lower electronic states, 2 runs (112 to 131 atoms): 80 to 302 s each on 16 vCPUs (AMD EPYC, Intel Xeon).", "RPBE single point on a slab in our DFT code, with a search for lower electronic states, 2 runs (112 to 131 atoms): 69 to 98 s each on 16 vCPUs (AMD EPYC, Intel Xeon).", "searches for saddles and their ends with a learned potential, and not DFT (131 atoms): 19 s on one shared H100.", "rev-vdW-DF2 force constants of an adsorbate by finite differences in our DFT code, 4 runs (131 atoms): 698 to 1,092 s each on 16 vCPUs (AMD EPYC, Intel Xeon)."]}